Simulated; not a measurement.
{"formula": "HfPd5P", "space_group": "P4/mmm", "property": "orbital make-up of the electronic states", "method": {"name": "r²SCAN, with Löwdin's projections of the states", "program": "our DFT code", "known_error": "In our tests on 61 crystals, our DFT code and VASP agreed within 0.05 eV on a centre and 1 point on a share nine times in ten, but another choice of orbitals often changes a share by 10 to 60% of itself, and typically moves a centre by 0.1 eV, or by 0.3 for an early metal's d and 0.7 for a metal's p."}, "notes": ["Our DFT code projects the states on free atoms' orbitals, made orthogonal by Löwdin's method, and our own script averages over energy, so counts and shares are approximate.", "A shell's centre is the mean energy of the middle 80% of its filled states, over all its element's atoms, and its marks are the means around their 10% and 90% points. Its count includes its share of the bonds, so a formally empty shell has one too.", "Energies are from the Fermi level, and states are counted down to −12 eV, or −17 for Hf 5d and P 3p. A shell may have gaps between its marks, so its centre is a mean and needn't be a level. Weight in a distant band can pull a mark far out, and the centre too.", "Densities of states are of both spins, and are converged to about 5%, except beside narrow peaks and in dips. Those at the Fermi level are averaged over about 0.1 eV, so beside a steep edge they take in its tail.", "The rest of the states lies in shells that aren't named, such as most elements' outer s, or in no orbital, as between the atoms. Most metals' empty p shells aren't projected on, so their neighbours' counts and shares take in part of that weight.", "These states are calculated without spin–orbit coupling, which would split Hf 5d."], "structure": {"cell": {"a": 3.976, "c": 6.884}, "sites": [["Hf", "1a", 0, 0, 0], ["Pd", "1c", 0.5, 0.5, 0], ["Pd", "4i", 0, 0.5, 0.292], ["P", "1d", 0.5, 0.5, 0.5]], "relaxed_in": "r²SCAN", "starting_structure": "a calculated one, made by putting other elements into a structure from the Materials Project or the Crystallography Open Database and relaxing it with the learned potential PET-OMat"}, "values": {"filled_shells": {"Hf 5d": {"electrons_per_atom": 2.7, "centre_eV": -3.81, "lower_mark_eV": -5.8, "upper_mark_eV": -1.3}, "Pd 4d": {"electrons_per_atom": 9.2, "centre_eV": -3.89, "lower_mark_eV": -5.8, "upper_mark_eV": -2.1}, "P 3p": {"electrons_per_atom": 3.6, "centre_eV": -5.36, "lower_mark_eV": -7.2, "upper_mark_eV": -1.2}}, "states_at_the_fermi_level_per_eV_per_atom": 0.41, "mean_states_per_eV_per_atom_in_ranges_from_the_fermi_level": {"−1.5 to 0 eV": 0.25, "−0.3 to 0 eV": 0.4, "0 to 0.3 eV": 0.31, "0 to 1.5 eV": 0.56}, "shares_at_the_fermi_level_percent": {"Pd 4d": 42, "P 3p": 19, "Hf 5d": 15, "the rest": 24}, "states_at_the_fermi_level_per_eV_per_atom_of_its_element": {"Hf 5d": 0.43, "Pd 4d": 0.24, "P 3p": 0.54}}, "ground_state": {"method": "r²SCAN", "program": "our DFT code", "energy_above_hull_meV_per_atom": 0, "magnetic_order": "none"}, "notes_on_the_results": {"notes": ["Within 1.5 eV of the Fermi level the density of states, per eV and atom and averaged over about 0.1 eV, is highest (0.94) at +1.25 eV. Within 1.5 eV of the Fermi level it is lowest (0.14) at −0.70 eV."]}, "run_times": {"this_property": ["Our DFT code, r²SCAN single point with density of states (7 atoms, 405 k-points, 2,890-point k-mesh for the density of states): 54 s on 4 vCPUs (AMD EPYC)."]}}